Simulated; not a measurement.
{"series": "Core levels after adsorption of HCl on Ru(0001)", "what_changes": "how the surface is ended", "about": "These values are gathered from the members' own records, and the series may have further members that aren't given here. A pair of members is compared in the methods that have both. The methods disagree on it if two put it in opposite orders, each by more than any stated margin, and it's otherwise too close to tell if one is within that margin. Signs are counted likewise. A percentage is null where the mean size is within the margin. Agreement between methods doesn't show that they're right.", "quantities": [{"quantity": "Cl 2p3/2 binding energy from the Fermi level, in eV", "methods_and_checks": ["Plane-wave PAW DFT in VASP 6.6.1, as the difference of total energies with and without a core hole, corrected on a surface for the hole's periodic images. Each functional takes the same structure, which r²SCAN+rVV10 in our DFT code relaxed, mostly from a learned potential's proposal. Each element's binding energies are tied to one measured line, so the functionals' agreement on their size shows little, and it's their changes between members that test them. The runs have a frozen core, and on our test molecules r²SCAN's 2p shifts of Al, Si, P and S were on average 6 to 7% larger than all-electron PySCF's, by up to 0.6 eV, and some metals' were off by as large a share or more. A small shift whose initial- and final-state parts nearly cancel can be off by a larger one. A member with unlike atoms of an element gives the sort that its note names. Unless the quantity names an element, that atom can be of another element from one member to the next, as the one that binds comes first. Outside metals each face has its own zero, its vacuum level, so a change of binding energy between faces includes that of their potentials, and spectra wouldn't show it as it stands. Members can differ in their site and coverage, and their own records have the known errors."], "members": [{"member": "bare Ru(0001)", "note": "2p3/2 of Cl in HCl, bonded to H, and to Ru of the surface", "r²SCAN": 200.49, "RPBE": 200.43, "PBEsol": 200.37}, {"member": "Ru(0001), with a quarter layer of O in hcp hollows (2×2)", "note": "2p3/2 of Cl in HCl, bonded to H, and to Ru of the surface", "r²SCAN": 200.36, "RPBE": 200.35, "PBEsol": 200.26}], "agreement": {"margin": 0.1, "all methods": {"on_each_member's_sign": {"agree": 2, "disagree": 0}, "on_each_pair's_order": {"agree": 0, "disagree": 0, "too_close_to_tell": 1}}, "RPBE against r²SCAN": {"on_each_member's_sign": {"agree": 2, "disagree": 0}, "on_each_pair's_order": {"agree": 0, "disagree": 0, "too_close_to_tell": 1}, "mean_difference": -0.035, "mean_absolute_difference_as_percent_of_the_mean_size": 0.0, "mean_absolute_difference_in_changes_between_members_as_percent_of_their_mean_size": 38.5}, "PBEsol against r²SCAN": {"on_each_member's_sign": {"agree": 2, "disagree": 0}, "on_each_pair's_order": {"agree": 1, "disagree": 0}, "mean_difference": -0.11, "mean_absolute_difference_as_percent_of_the_mean_size": 0.1, "mean_absolute_difference_in_changes_between_members_as_percent_of_their_mean_size": 15.4}}}, {"quantity": "shift from free HCl's Cl bonded to H, in eV", "methods_and_checks": ["Plane-wave PAW DFT in VASP 6.6.1, as the difference of total energies with and without a core hole, corrected on a surface for the hole's periodic images. Each functional takes the same structure, which r²SCAN+rVV10 in our DFT code relaxed, mostly from a learned potential's proposal. Each element's binding energies are tied to one measured line, so the functionals' agreement on their size shows little, and it's their changes between members that test them. The runs have a frozen core, and on our test molecules r²SCAN's 2p shifts of Al, Si, P and S were on average 6 to 7% larger than all-electron PySCF's, by up to 0.6 eV, and some metals' were off by as large a share or more. A small shift whose initial- and final-state parts nearly cancel can be off by a larger one. A member with unlike atoms of an element gives the sort that its note names. Unless the quantity names an element, that atom can be of another element from one member to the next, as the one that binds comes first. Outside metals each face has its own zero, its vacuum level, so a change of binding energy between faces includes that of their potentials, and spectra wouldn't show it as it stands. Members can differ in their site and coverage, and their own records have the known errors."], "members": [{"member": "bare Ru(0001)", "note": "2p3/2 of Cl in HCl, bonded to H, and to Ru of the surface; counted from free HCl's Cl bonded to H", "r²SCAN": -1.86, "RPBE": -2.09, "PBEsol": -1.85}, {"member": "Ru(0001), with a quarter layer of O in hcp hollows (2×2)", "note": "2p3/2 of Cl in HCl, bonded to H, and to Ru of the surface; counted from free HCl's Cl bonded to H", "r²SCAN": -1.82, "RPBE": -2.01, "PBEsol": -1.83}], "agreement": {"margin": 0.1, "all methods": {"on_each_member's_sign": {"agree": 2, "disagree": 0}, "on_each_pair's_order": {"agree": 0, "disagree": 0, "too_close_to_tell": 1}}, "RPBE against r²SCAN": {"on_each_member's_sign": {"agree": 2, "disagree": 0}, "on_each_pair's_order": {"agree": 0, "disagree": 0, "too_close_to_tell": 1}, "mean_difference": -0.21, "mean_absolute_difference_as_percent_of_the_mean_size": 11.4, "mean_absolute_difference_in_changes_between_members_as_percent_of_their_mean_size": null}, "PBEsol against r²SCAN": {"on_each_member's_sign": {"agree": 2, "disagree": 0}, "on_each_pair's_order": {"agree": 0, "disagree": 0, "too_close_to_tell": 1}, "mean_difference": 0.0, "mean_absolute_difference_as_percent_of_the_mean_size": 0.5, "mean_absolute_difference_in_changes_between_members_as_percent_of_their_mean_size": null}}}, {"quantity": "shift from the substrate's own line, of a surface atom that the species has changed, in eV", "methods_and_checks": ["Plane-wave PAW DFT in VASP 6.6.1, as the difference of total energies with and without a core hole, corrected on a surface for the hole's periodic images. Each functional takes the same structure, which r²SCAN+rVV10 in our DFT code relaxed, mostly from a learned potential's proposal. Each element's binding energies are tied to one measured line, so the functionals' agreement on their size shows little, and it's their changes between members that test them. The runs have a frozen core, and on our test molecules r²SCAN's 2p shifts of Al, Si, P and S were on average 6 to 7% larger than all-electron PySCF's, by up to 0.6 eV, and some metals' were off by as large a share or more. A small shift whose initial- and final-state parts nearly cancel can be off by a larger one. A member with unlike atoms of an element gives the sort that its note names. Unless the quantity names an element, that atom can be of another element from one member to the next, as the one that binds comes first. Outside metals each face has its own zero, its vacuum level, so a change of binding energy between faces includes that of their potentials, and spectra wouldn't show it as it stands. Members can differ in their site and coverage, and their own records have the known errors."], "members": [{"member": "bare Ru(0001)", "note": "3d5/2 of surface Ru bonded to 9 Ru, and to Cl of the species", "r²SCAN": -0.28, "RPBE": -0.27, "PBEsol": -0.24}, {"member": "Ru(0001), with a quarter layer of O in hcp hollows (2×2)", "note": "3d5/2 of surface Ru bonded to 9 Ru, and to Cl of the species", "r²SCAN": -0.39, "RPBE": -0.36, "PBEsol": -0.33}], "agreement": {"margin": 0.1, "all methods": {"on_each_member's_sign": {"agree": 2, "disagree": 0}, "on_each_pair's_order": {"agree": 0, "disagree": 0, "too_close_to_tell": 1}}, "RPBE against r²SCAN": {"on_each_member's_sign": {"agree": 2, "disagree": 0}, "on_each_pair's_order": {"agree": 0, "disagree": 0, "too_close_to_tell": 1}, "mean_difference": 0.02, "mean_absolute_difference_as_percent_of_the_mean_size": 6.0, "mean_absolute_difference_in_changes_between_members_as_percent_of_their_mean_size": 18.2}, "PBEsol against r²SCAN": {"on_each_member's_sign": {"agree": 2, "disagree": 0}, "on_each_pair's_order": {"agree": 0, "disagree": 0, "too_close_to_tell": 1}, "mean_difference": 0.05, "mean_absolute_difference_as_percent_of_the_mean_size": 14.9, "mean_absolute_difference_in_changes_between_members_as_percent_of_their_mean_size": 18.2}}}]}